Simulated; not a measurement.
{"formula": "Zr6MnAu2", "space_group": "P-62m", "property": "Mössbauer parameters", "of": {"nucleus": "197Au"}, "method": {"name": "r²SCAN", "program": "dft", "known_error": "Those of linear gold(I) were 11 to 38% too small, and those of square-planar gold(III) up to 1.9 mm/s off, most of all where the measured one is near zero. These runs use the DFT code's usual PAW data, as the ground state did."}, "notes": ["The hyperfine field rests on the calculated magnetic order, leaves out its orbital and dipolar parts, which can be as large, and isn't given as a value. It has hardly been tested at this nucleus, and may be several times off.", "Spin–orbit coupling is left out, which can move the gradients at and beside Au. In our tests it moved some heavy elements' by next to nothing, and Bi's in Bi₂Se₃ by over half.", "The gradients are those of the magnetic state, whose order, uneven filling of the orbitals or slight distortion can give a site a gradient or an asymmetry that the structure's symmetry forbids.", "The line was fitted to shifts from −1.47 to +2.45 mm/s, so one outside that range may be further off.", "The remaining notes are on the crystal's structure and ground state.", "r²SCAN can give a metal moments that are too large, or that the real one lacks, and can choose the wrong order."], "caution": "The crystal's structure or ground state is in some doubt; see the notes after the results.", "structure": {"cell": {"a": 7.83, "c": 3.475}, "sites": [["Zr", "3f", 0.4, 0, 0], ["Zr", "3g", 0.7543, 0, 0.5], ["Mn", "1a", 0, 0, 0], ["Au", "2d", "1/3", "2/3", 0.5]], "relaxed_in": "r²SCAN", "starting_structure": "a calculated one from the Alexandria database"}, "values": {"sites": {"Au": {"isomer_shift_mm_per_s": null, "quadrupole_splitting_mm_per_s": 3.25, "Vzz_1e21_V_per_m2": 30.7, "asymmetry": 0, "Vzz_axis": "along c", "contact_hyperfine_field_T": null}}}, "ground_state": {"method": "r²SCAN", "program": "dft", "energy_above_hull_meV_per_atom": 92, "magnetic_order": "ferrimagnetic", "kind_of_order_is_decided_in_this_method": false}, "notes_on_the_results": {"notes": ["The parameters are for atoms at rest. Velocities are for the γ ray of 77.3 keV. The splitting has the sign of eQVzz, for the ground level's tabulated quadrupole moment Q of +547 mb (Stone, IAEA, INDC(NDS)-0833, 2021).", "At Au the isomer shift comes out as +6.21 mm/s.", "At Au the calculation gives a contact hyperfine field of +11.2 T, counted as positive along the crystal's net spin moment.", "By Löwdin's projections in the DFT code, Au's d orbitals hold 9.50 electrons, and dxy + dx²−y² − (dxz + dyz)/2 − dz² is −0.06, with z along the axis of Vzz. These counts move charge from anions to cations, so they compare only between sites with like neighbours, and to about 0.03 electron. A positive imbalance makes Vzz more positive, but uneven p orbitals, which aren't counted, often outweigh it.", "The isomer shift is against a source in Pt, from the density at the nucleus by a straight line that is fitted to the measured shifts of 12 sites. It misses those by nearly a fifth of their range, so the shift isn't given as a value.", "The remaining notes are on the crystal's structure and ground state.", "The magnetic order is undecided, since the lowest states are too close to rank with confidence."]}, "run_times": {"this_property": ["r²SCAN single point with electric field gradients (9 atoms, 2,904 k-points, spin-polarised): 2.0 min on 16 vCPUs (Intel Xeon).", "r²SCAN single point with electric field gradients on a coarser k-mesh as a check (9 atoms, 1,152 k-points, spin-polarised): 7.9 min on 4 vCPUs (Intel Xeon).", "r²SCAN single point (9 atoms, 672 k-points, spin-polarised): 3.4 min on 4 vCPUs (AMD EPYC).", "Together these used 77 vCPU-minutes."]}}